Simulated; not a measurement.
{"film": "amorphous In–Ga–Zn oxide (In:Ga:Zn = 3:1:2)", "defect": "one added H", "method": "Plane-wave PAW DFT in VASP 6.6.1, with the potentials In_d, Ga_d_GW, Zn, O and H, at 450 eV, in a periodic amorphous cell of about 72 metal atoms, made self-consistent at the one k-point (¼, ¼, ¼). Each run begins with a rough one in PBEsol, which in a charged cell gives a BRMIX warning, as it starts from neutral atoms. Every run is a single point at a structure that r²SCAN relaxed in our DFT code, in a cell that a learned potential had quenched. A defect's structure is a minimum from a search about one site. It needn't be the lowest there, nor its charge the stable one. The cell has one defect for about 100 O, and a uniform background cancels any charge. Its O are matched to the perfect film's by the least movement, which also names any vacant site, and a distance from the defect is from the nearest of that site and its H. r²SCAN and LAK are meta-GGAs, and HSE06 is a screened hybrid. A shift is a core electron's binding energy, as XPS sees it, less its element's mean in the perfect cell. An initial-state shift has no hole, and is that of the depth of r²SCAN's 1s level, for the metals too. A shift with the hole comes from the cost in total energy of taking an electron from one atom's O 1s, In 3d, Ga 2p or Zn 2p shell and out of the cell, while the valence electrons relax, without spin, and the atoms and the other core electrons are held. That cost less the 1s level's depth is set against its mean over eight O, or two atoms of that metal, drawn at random from the perfect cell, and the difference is added to the initial-state shift. A defect's cell is aligned with the perfect one on the levels of the half of the atoms that lie furthest from the defect. The atoms described are any hydroxyl's O, the nearest metal to any H on metal and, where electrons are trapped, the nearby metal or pair of metals whose spheres gain most s electrons in r²SCAN. Beside an H, those must also match the metals that hold the electrons in our DFT code. If that leaves no O or no metal, the most changed one is added, which is that within 4 Å whose 1s level the defect moves most, up or down. In, Ga and Zn count as bonded to O within 2.65, 2.35 and 2.5 Å, and to H within 2.45, 2.2 and 2.25, and H to O within 1.3.", "film's_making": "The film is modelled by 7 cubic, periodic and stoichiometric cells of 168 atoms, with no surface and no hydrogen of their own. A learned potential cooled each from a melt, at 10 K/ps from 1,900 to 700 K, at no pressure. 1 more of this film's cells was dropped for beginning to crystallise. r²SCAN relaxed the cells to zero pressure, though a cube keeps a shear stress of about 1 GPa, and aged them: it put a vacancy (neutral, and +2) or a proton at each O, or a hydride beside each metal atom, relaxed, undid that and relaxed again, and kept any form that was over 0.04 eV lower with no O–O or metal–metal bond. A wider search can still find lower ones. A sputtered or ALD film isn't made so, and its structure may differ.", "known_errors": "An initial-state shift can have the wrong sign beside a defect: in our first 450 or so defects, r²SCAN's hole added 0.4 to 1.0 eV at a hydroxyl, and took 0.3 to 1.0 eV from a metal with trapped electrons, 0.2 ± 0.1 from a hydride's metal and 0.1 ± 0.2 from an O beside a vacancy. Beside a charged defect that was alone, with no free carriers, the shifts would be roughly 0.2 eV higher for each positive charge and lower for each negative one, which can be 100% of them, and that isn't added. The few drawn atoms leave the zero of the shifts with a hole unsure by about 0.04 eV, or 8% of a shift of 0.5 eV. In five defects' cells, a cutoff of 600 eV or four k-points moved r²SCAN's shifts by at most 0.01 eV, or 2% of their mean size. Between gases, such shifts were within about 5% of those of PySCF with all electrons, though each metal had only two or three gases. No larger cell was tried, and no second code has repeated a film.", "lab_check": "Against hydroxyls' measured O 1s shifts in eight crystalline hydroxides and oxyhydroxides, r²SCAN's were 14% (0.16 eV) off on average, mostly too small, which passes our bar of 25%. LAK's and HSE06's were 12% off. In amorphous InGaZnO₄, ZnGa₂O₄ and ZnAl₂O₄, seven separations of O 1s from a metal's line, less the same in that metal's own oxide, were 92% (0.23 eV) off in r²SCAN, which misses that bar, though the sources themselves scatter by 0.1 to 0.3 eV. The shifts of metal–metal bonds in GaSe and InSe had the right sign and were 33% too small, but are too few for a test. No shift at a vacancy or a hydride was checked.", "series": "XPS shifts: added H atoms in amorphous In–Ga–Zn oxide (In:Ga:Zn = 3:1:2)", "cell": {"name": "cell 1, site 101", "atoms_with_no_defect": "In36 Ga12 Zn24 O96", "side_Å": 12.97, "film's_density_g/cm³": 6.19}, "charge": "−1", "hydrogen_is": "H on metal", "atoms_within_4_Å_of_the_defect_or_described_below,_by_their_numbers_in_this_cell,_xyz_in_Å": "H 168: 0.00 0.00 0.00; In 20: 1.49 0.85 -0.31; O 106: -0.04 -0.77 2.41; O 141: 1.26 0.72 -2.42; O 138: -2.86 -0.48 0.15; Ga 39: 1.49 -1.68 1.87; O 85: 2.62 -0.35 1.29; O 81: 1.12 -2.70 0.40; O 148: -1.81 1.21 -2.01; In 7: -1.94 -1.37 1.78; O 101: -1.58 2.48 0.99; O 123: 0.72 3.02 -0.69; O 126: -0.25 -2.24 -2.44; In 3: -1.68 -0.67 -2.82; In 19: -2.99 1.60 -0.23; In 12: -0.14 2.39 -2.49; In 1: -0.43 -3.45 -0.70; O 88: 2.82 2.18 0.62; O 133: -2.03 -3.19 0.60; Ga 36: -0.23 3.87 0.67; Ga 45: 0.34 0.20 3.93", "about_this_form": ["This form came from a search for H on metal, which usually isn't the lowest at this charge: in r²SCAN a hydroxyl beside a metal–metal bond is often lower."], "atoms": [{"line": "O 1s of atom 85", "is": "the most changed O within 4 Å", "neighbours_(and_how_many_O_each_metal_has)": "Ga at 1.84 Å (4 O), Ga at 2.05 Å (5 O), Zn at 2.07 Å (5 O), In at 2.30 Å (4 O)", "from_the_defect_Å": 2.94, "in_the_perfect_film": "Ga at 1.86 Å (4 O), Ga at 2.12 Å (5 O), Zn at 2.14 Å (5 O), In at 2.19 Å (5 O)", "moved_from_there_Å": 0.25, "initial-state_shift_in_r²SCAN_eV": -0.01, "of_which_the_change_from_the_perfect_film_eV": -0.41, "shift_with_the_hole_eV": {"r²SCAN": 0.17, "LAK": 0.15, "HSE06": 0.14}}, {"line": "In 3d of atom 20", "is": "the nearest metal to an H on metal", "neighbours": "O at 2.09, 2.13, 2.30 and 2.34 Å; H at 1.74 Å; nearest metal Ga at 3.07 Å", "from_the_defect_Å": 1.74, "in_the_perfect_film": "O at 2.05, 2.06, 2.19, 2.30 and 2.32 Å; nearest metal Zn at 2.94 Å", "moved_from_there_Å": 0.94, "initial-state_shift_in_r²SCAN_eV": 0.12, "of_which_the_change_from_the_perfect_film_eV": -0.19, "shift_with_the_hole_eV": {"r²SCAN": -0.02, "LAK": -0.04, "HSE06": -0.06}}], "other_atoms_within_4_Å": {"columns": "the atom (and its neighbours), its distance from the defect in Å, its initial-state shift in r²SCAN, and the change in that from the perfect film, in eV", "rows": ["O 106 (InGa2) 2.53 0.45 -0.10", "O 141 (In2Zn) 2.82 -0.34 -0.24", "O 138 (In3) 2.90 -0.01 0.07", "Ga 39 (4 O) 2.92 0.16 -0.15", "O 81 (In2Ga) 2.95 0.29 -0.04", "O 148 (In3) 2.96 0.21 -0.03", "In 7 (5 O) 2.97 0.17 0.07", "O 101 (In2Ga) 3.11 -0.34 0.09", "O 123 (In3Ga) 3.18 -0.11 0.03", "O 126 (In3Zn) 3.32 0.92 0.10", "In 3 (4 O) 3.35 0.56 0.06", "In 19 (5 O) 3.40 -0.21 0.03", "In 12 (5 O) 3.45 0.00 0.01", "In 1 (5 O) 3.55 0.35 0.02", "O 88 (In2Ga) 3.62 -0.35 0.13", "O 133 (In4) 3.83 0.39 0.08", "Ga 36 (5 O) 3.93 -0.12 0.07", "Ga 45 (4 O) 3.95 0.33 -0.03"]}, "initial-state_shifts_in_r²SCAN_of_the_cell's_96_O": {"mean_change_from_the_perfect_film_of_the_11_within_4_Å_eV": -0.03, "greatest_eV": {"here": 0.92, "at_the_same_sites_in_the_perfect_film": 0.81}, "number_over_+0.8_eV": {"here": 1, "at_the_same_sites_in_the_perfect_film": 1}}, "rough_addition_to_the_shifts_beside_the_defect_if_it_were_alone,_with_no_background_or_free_carriers,_as_a_point_charge_in_the_film's_calculated_static_permittivity_eV": -0.18, "mean_seconds_for_one_hole_on_16_vCPUs,_with_the_last_two_starting_from_r²SCAN's_orbitals": {"the start in PBEsol": 214, "r²SCAN": 414, "LAK": 606, "HSE06": 2989}, "run_times": ["r²SCAN ground state, with core levels and field gradients, in VASP, 2 runs (168 to 169 atoms): 529 to 959 s each on 16 vCPUs (AMD EPYC).", "single points with a core hole in r²SCAN, then LAK, then HSE06, in VASP, 2 runs (169 atoms): 4,221 to 4,229 s each on 16 vCPUs (AMD EPYC).", "LAK ground state, with core levels and field gradients, in VASP (169 atoms): 844 s on 16 vCPUs (Intel Xeon).", "HSE06 ground state, with core levels and field gradients, in VASP (169 atoms): 3,203 s on 16 vCPUs (AMD EPYC)."]}